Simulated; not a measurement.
{"formula": "Y4PtPSe2", "space_group": "P2/m", "property": "relaxed structure and formation energy", "method": {"name": "r²SCAN", "program": "dft", "known_error": "On compounds other than oxides and halides in our tests, it missed measured formation enthalpies by 0.06 eV per atom and volumes by 1.6% on average. Its competing phases and elements may have used any of our builds. Put on one zero, their energies agreed within 0.13 meV per atom in nine of ten, but about one magnetic run in fifty ended in another state."}, "notes": ["A learned potential took the relaxation's first steps, and DFT finished it. No distortion of lower symmetry was looked for, except any that an order of spins or orbitals brings, so the crystal may be unstable against one.", "The values with spin–orbit coupling rest on a further run, with no atom moved. All the others leave it out.", "The hull is built from a list of measured and predicted phases of these elements, in the same method. Most of those were relaxed by a learned potential and then loosely by DFT, which in a few left the potential's cell as it was.", "In our tests the cohesive energies of 22 transition metals missed by 0.4 eV per atom on average, and a compound carries its elements' errors in proportion.", "The states at the Fermi level are averaged over about 0.1 eV.", "A label such as Y1 counts that element's sites, in the structure's order.", "Our list of phases has no other structure of this formula, so none was compared."], "values": {"formation_energy_eV_per_atom": -1.811, "energy_above_hull_meV_per_atom": 69, "cohesive_energy_eV_per_atom": 5.64, "band_gap_eV": 0.0, "states_at_fermi_level_per_eV_per_atom": 0.63, "unenhanced_sommerfeld_coefficient_mJ_per_K2_per_mol_of_atoms": 1.48, "density_g_per_cm3": 6.38, "volume_Å3_per_atom": 24.05, "magnetic_order": "none", "formation_energy_with_spin_orbit_eV_per_atom": -1.81, "band_gap_with_spin_orbit_eV": 0.0, "states_at_fermi_level_with_spin_orbit_per_eV_per_atom": 0.59, "dimensions_of_bonding": 3, "is_polar": false, "nearest_neighbours_Å": {"Y–P": 2.81, "Y–Pt": 2.81, "Y–Se": 2.95}, "neighbours": {"Y1": "2 P at 2.81 Å, 1 Pt at 2.84 Å and 3 Se (1 at 2.95 and 2 at 2.96 Å)", "Y2": "2 Pt at 2.81 Å, 1 P at 2.83 Å and 3 Se (2 at 2.96 and 1 at 2.97 Å)", "Pt": "6 Y (4 at 2.81 and 2 at 2.84 Å) [octahedron]", "P": "6 Y (4 at 2.81 and 2 at 2.83 Å)", "Se1": "6 Y (4 at 2.96 and 2 at 2.97 Å)", "Se2": "6 Y (2 at 2.95 and 4 at 2.96 Å)"}, "shortest_distances_of_other_pairs_Å": {"Y–Y": 3.9}, "lowest_mixture_of_other_formulas": [{"formula": "Y2PSe", "space_group": "R-3m", "share_of_atoms": 0.5, "formation_energy_eV_per_atom": -2.048, "structure_is_by_analogy": true}, {"formula": "Y6PtSe5", "space_group": "C2/m", "share_of_atoms": 0.3, "formation_energy_eV_per_atom": -1.953, "structure_is_from": "Alexandria"}, {"formula": "YPt", "space_group": "Pnma", "share_of_atoms": 0.2, "formation_energy_eV_per_atom": -1.351, "structure_is_from": "the Materials Project"}], "energy_above_that_mixture_meV_per_atom": 69}, "structure": {"cell": {"a": 7.07, "b": 4.029, "c": 7.147, "beta": 109.09}, "sites": [["Y", "2m", 0.2581, 0, 0.7673], ["Y", "2n", 0.2425, 0.5, 0.2309], ["Pt", "1a", 0, 0, 0], ["P", "1e", 0.5, 0.5, 0], ["Se", "1f", 0, 0.5, 0.5], ["Se", "1g", 0.5, 0, 0.5]], "relaxed_in": "r²SCAN", "before_relaxation": {"source": "a calculated one from the Alexandria database", "space_group": "P2/m", "cell": {"a": 7.105, "b": 4.035, "c": 7.145, "beta": 108.88}, "sites": [["Y", "2m", 0.2597, 0, 0.7674], ["Y", "2n", 0.2457, 0.5, 0.2327], ["Pt", "1a", 0, 0, 0], ["P", "1e", 0.5, 0.5, 0], ["Se", "1f", 0, 0.5, 0.5], ["Se", "1g", 0.5, 0, 0.5]]}}, "notes_on_the_results": {"notes": ["Through its 2 P and 3 Se, Y1 shares edges with 8 Y, and corners with 9 Y (Y–P/Se–Y 87 to 180°). Through its 1 P and 3 Se, Y2 shares edges with 5 Y, and corners with 10 Y (Y–P/Se–Y 86 to 180°). That count leaves out Pt.", "The formation energy is relative to hcp Y (ferromagnetic in r²SCAN, unlike the real metal; the moments lower that metal by about 40 meV per Y atom), fcc Pt, black P (measured enthalpies usually start from red P or else from white P, which lies higher) and trigonal Se.", "No lower state came from starting with parallel or opposed spins."]}, "run_times": {"relaxation_and_ground_state": ["The learned potential PET-MAD, first guess at the structure, which DFT may not use (8 atoms): 11 s on 4 vCPUs (Intel Xeon).", "r²SCAN single point, 9 runs (8 atoms): from 13 s (168 k-points, light settings) to 35 s (168 k-points, spin-polarised, light settings) on 4 vCPUs, summing to 3.8 min.", "r²SCAN single point, 3 runs: from 5 s (8 atoms, 432 k-points) to 19 s (16 atoms, 100 k-points, spin-polarised, light settings) on 16 vCPUs (AMD EPYC), summing to 40 s.", "r²SCAN relaxation (8 atoms, 224 k-points, 5 steps): 35 s on 16 vCPUs (Intel Xeon).", "r²SCAN single point with band energies (8 atoms, 240 k-points, bands at 324 k-points): 12 s on 16 vCPUs (AMD EPYC).", "r²SCAN single point with density of states (8 atoms, 96 k-points, 768-point k-mesh for the density of states): 23 s on 16 vCPUs (Intel Xeon).", "r²SCAN+SOC single point with density of states (8 atoms, 96 k-points, 768-point k-mesh for the density of states): 32 s on 16 vCPUs (AMD EPYC).", "Together these used 54 vCPU-minutes."]}}